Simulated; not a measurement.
{"formula": "Lu3Ga5O12", "space_group": "Ia-3d", "property": "point defect", "of": {"defect": "Mn on Ga's site", "site": ["Ga", "24d", 0.375, 0, 0.25]}, "method": {"name": "HSE06 supercell at one k-point, with the atoms held where r²SCAN left them after a search in PBEsol, and corrected for its size", "program": "VASP 6.6.1, with our DFT code for the band gap and the permittivities, and pydefect 0.10.1 for the correction", "known_error": "Twelve levels of V to Ni in five semiconductors, none an oxide or halide, lay 0.2 eV too near the valence band on average and up to 0.75."}, "notes": ["Where Mn has a partly filled d or f shell, its levels are less sure, since its structures and spins come from semilocal functionals, and a hybrid too can misplace such a shell.", "Only the nearest neighbours are listed, so longer bonds may be left out.", "The remaining notes are on the crystal's structure and ground state.", "The gap in r²SCAN is typically 20 to 30% too narrow, by our tests."], "caution": "Some of these results are doubtful; see the notes after them.", "structure": {"cell": {"a": 12.172}, "sites": [["Lu", "24c", 0.125, 0, 0.25], ["Ga", "16a", 0, 0, 0], ["Ga", "24d", 0.375, 0, 0.25], ["O", "96h", 0.0266, 0.0569, 0.6505]], "relaxed_in": "r²SCAN", "starting_structure": "a calculated one from the Materials Project"}, "values": {"host_band_gap_eV": 5.2, "stable_charges": [2, 1, 0, -1], "transition_levels": [{"charges": "+2/+1", "above_valence_band_eV": 1.39, "below_conduction_band_eV": 3.82}, {"charges": "+1/0", "above_valence_band_eV": 2.13, "below_conduction_band_eV": 3.07}, {"charges": "0/-1", "above_valence_band_eV": 3.0, "below_conduction_band_eV": 2.2}]}, "ground_state": {"method": "r²SCAN", "program": "our DFT code", "energy_above_hull_meV_per_atom": 0, "magnetic_order": "none"}, "notes_on_the_results": {"notes": ["Charges from +4 to −2 were calculated, in a supercell of 80 atoms whose images lie 10.5 Å apart. There, at one mean-value k-point, away from Γ, VASP relaxed 37 defect structures with PBEsol, and then, with r²SCAN, the best at each charge that the defect held. A relaxation stops, often at its first step in the second functional, once it is predicted to gain under 4 meV more in the first or 8 meV in the second, and that gain is counted. One that runs out of steps may have up to 50 meV left. The size correction (after Kumagai and Oba) uses a static permittivity of 13.2. Of two sites it is on the one that is lowest at a charge of +4, by 1.73 eV in PBEsol. Its other charges were started only there, and on another site its levels may differ.", "VASP then ran HSE06 on seven of the defect's structures and on the perfect cell, with the atoms held. Those are the states that were stable in r²SCAN or might become so, with any other spin that lay lowest in PBEsol but that neither of the two could hold, and the hybrid hasn't tested any other charge. The valence-band top is the perfect cell's highest level, moved by r²SCAN's step from its k-point to the true top, and the gap of 5.2 eV is HSE06's by our DFT code.", "As the Fermi level rises through the gap, the defect's charge goes from +2 to +1, then 0, then −1. (+2/+1) lies 1.39 eV above the valence-band top and 3.82 eV below the conduction-band bottom. (+1/0) lies 2.13 eV above the valence-band top and 3.07 eV below the conduction-band bottom. (0/−1) lies 3.00 eV above the valence-band top and 2.20 eV below the conduction-band bottom.", "Counting from the valence-band top, the study from r²SCAN's energies, in the same gap, has (+3/+2) at 0.36 eV; (+2/+1) at 1.91 eV; (+1/0) at 2.62 eV; (0/−1) at 3.34 eV.", "At a charge of +2, with two unpaired electrons and 94% of the atoms' spin on one Mn, it has 4 O at 1.70 Å, where Ga had 4 O at 1.84 Å. At a charge of +1, with three unpaired electrons and 96% of the atoms' spin on one Mn, it has 4 O at 1.78 Å, where Ga had 4 O at 1.84 Å. At a charge of 0, with four unpaired electrons and 94% of the atoms' spin on one Mn, it has 4 O at 1.87 Å, where Ga had 4 O at 1.84 Å. At a charge of −1, with five unpaired electrons and 95% of the atoms' spin on one Mn, it has 4 O at 1.98 Å, where Ga had 4 O at 1.84 Å.", "In HSE06 some of the charge is in a band at a charge of −2, so that state is left out.", "At a charge of +3, HSE06 leaves a force of 0.9 eV/Å, net of any in the perfect cell, on an atom of a localised state that misses being stable by 0.42 eV, so that state might gain up to some tenths of an eV by relaxing.", "HSE06 often makes so wide a gap too narrow, by a few tenths of an eV or, in the widest, by over 2 eV, so levels may lie further from one edge or both than is given, and one just inside the true gap may be missed."]}, "run_times": {"this_property": ["Our DFT code, r²SCAN single point (80 atoms, 3×3×3 k-mesh): 17 s on 16 vCPUs (AMD EPYC).", "Our DFT code, HSE06 single point (80 atoms, 2×2×2 k-mesh): 3.9 min on 32 vCPUs (AMD EPYC).", "Our DFT code, r²SCAN single point with band energies (80 atoms, 3×3×3 k-mesh, bands at 4 k-points): 20 s on 16 vCPUs (AMD EPYC).", "Our DFT code, r²SCAN DFPT Γ-point phonons, permittivity and Born charges with their ground state (80 atoms, 3×3×3 k-mesh, further k-points of its own for the field's response): 8.7 min on 16 vCPUs (AMD EPYC).", "pydefect, finite-size charge corrections, 44 runs: 2 to 3 s each on 4 vCPUs (AMD EPYC), summing to 97 s.", "Its runs, timed or not, include those on the perfect crystal, and the semilocal search for the defect's structures."]}}